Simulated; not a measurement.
{"material": "amorphous Bi₆₄Ba₃₆ oxide", "family": "optical oxide films and glasses", "design": {"base": "Bi", "second": "Ba", "second_percent": 36, "third": null, "third_percent": 0, "fourth": null, "fourth_percent": 0}, "nominal_atomic_percent": {"Ba": 15.52, "Bi": 27.59, "O": 56.9}, "method": "One cell of this glass, which learned potentials quenched from the melt and DFT then relaxed. One cell's values scatter about the glass's. Springs kept the hot anions from pairing. So fast a quench leaves more disorder than a real glass has, and the composition may really crystallise or unmix. VASP then calculated the cells in r²SCAN+rVV10 at one k-point, without spin. A cell counts as relaxed if no force is over 0.15 eV/Å. A learned potential proposes how the ions follow a strain or a field, and directions in which it slides are pinned. That can leave one cell's modulus a fifth too high. The moduli are Voigt's averages, an upper bound. Neighbours are counted within 1.32 times the cation's usual distance to its three nearest anions, and their means are over the cations. The mean bond length averages each kind of bond's median. The formation energy is from the elements' crystals and molecules, whose runs had their own cutoff and k-meshes, with no correction. The electrons' responses are plain r²SCAN's. The spectrum is of independent electrons on a finer mesh, with the empty bands raised by HSE06's shift. Tauc's line is fitted where α is 30,000 to 200,000 per cm, and no gap is given where it ends well below the cells' lowest transitions. The index is at 633 nm, from ε∞ in a finite field, with that spectrum's dispersion.", "check_against_measurements": {"summary": "Against measurements on dense films and bulk glasses of oxides and oxynitrides, this method's mean error, and its root-mean-square error in a change, were: density 1% low and 5% (45 cases); Young's modulus 18% low and 21% (29 cases); index 1% high and 3% (34 cases); dielectric constant κ 3% low and 37% (76 cases); Tauc gap 13% low and 23% (31 cases, and 1 with no value). Over amorphous materials of all sorts, they were 1% high and 2% for 50 bond lengths, and 1% high and 13% for 53 coordination numbers. No formation energy or thermal conductivity was compared.", "properties": {"density": {"bar": "met", "least_change_taken_as_resolved": "12%"}, "Young's modulus": {"bar": "missed, with an error in a change of 21% (23% among films), against a bar of 11% and 64% for predicting no change", "least_change_taken_as_resolved": "26%"}, "refractive index": {"bar": "missed, with an error in a change of 4.1% among films, against a bar of 3.5% and 19% for predicting no change", "least_change_taken_as_resolved": "7%"}, "dielectric constant κ": {"bar": "missed, with an error in a change of 37% (45% among films), against a bar of 15% and 90% for predicting no change", "least_change_taken_as_resolved": "57%"}, "Tauc gap": {"bar": "missed, with an error in a change of 23%, against a bar of 9% and 39% for predicting no change", "least_change_taken_as_resolved": "26%"}, "mean bond length": {"bar": "missed, with an error in a change of 2.7% among films, against a bar of 2% and 22% for predicting no change", "least_change_taken_as_resolved": "4%"}, "mean coordination number": {"bar": "missed, with an error in a change of 13% (15% among films), against a bar of 10% and 69% for predicting no change", "least_change_taken_as_resolved": "17%"}}}, "atoms_in_the_cell": {"Ba": 15, "Bi": 28, "O": 57}, "density_g_per_cm3": 7.444, "mean_coordination": 5.116, "mean_bond_length_angstrom": 2.46, "formation_energy_ev_per_atom": -1.808, "failures": ["It gave no elastic constants. They came out unstable, which this method's noise can cause."], "structure_from_the_learned_potential": {"cubic_cell_side_angstrom": 13.133, "positions_angstrom": {"Ba": [[1.884, 6.29, 11.541], [11.532, 7.133, 9.502], [1.817, 0.417, 1.209], [6.705, 2.785, 4.908], [2.215, 2.616, 10.665], [11.087, 11.797, 0.85], [8.554, 7.083, 5.505], [0.79, 12.141, 4.693], [0.844, 6.526, 6.182], [5.15, 8.365, 0.026], [8.056, 11.174, 11.618], [3.827, 8.039, 8.409], [8.416, 12.608, 3.907], [5.136, 3.458, 1.312], [11.973, 3.738, 12.394]], "Bi": [[2.405, 2.827, 4.67], [11.94, 7.526, 0.737], [2.153, 8.004, 2.003], [3.658, 12.263, 10.727], [11.277, 9.343, 3.689], [8.351, 1.465, 1.057], [5.74, 12.368, 1.116], [8.933, 5.603, 1.997], [9.642, 1.205, 10.434], [0.93, 9.991, 8.173], [8.172, 9.02, 2.082], [4.837, 6.566, 3.783], [1.551, 4.246, 1.737], [4.233, 10.652, 3.88], [8.22, 4.128, 11.962], [7.875, 8.544, 8.846], [8.901, 4.472, 8.411], [4.282, 4.362, 7.797], [5.73, 5.85, 10.499], [10.715, 10.12, 6.909], [6.055, 1.849, 10.38], [0.76, 9.708, 12.22], [12.067, 1.701, 3.021], [10.248, 3.072, 5.588], [12.841, 12.826, 10.713], [3.628, 0.683, 7.312], [8.982, 7.724, 12.002], [12.347, 3.793, 8.753]], "O": [[9.642, 2.558, 12.074], [2.831, 5.805, 7.635], [0.036, 2.616, 1.433], [10.57, 4.514, 9.815], [2.84, 11.942, 3.084], [10.494, 5.523, 0.595], [3.991, 9.165, 2.465], [11.619, 11.007, 5.076], [4.221, 7.174, 10.906], [0.598, 6.459, 0.975], [6.709, 7.398, 3.56], [7.651, 0.488, 10.8], [2.863, 2.636, 2.575], [6.458, 2.91, 12.177], [5.267, 1.419, 6.44], [4.305, 0.836, 11.716], [3.013, 2.529, 8.119], [10.239, 2.897, 7.664], [2.409, 8.614, 0.004], [8.99, 1.511, 5.225], [2.356, 3.91, 12.98], [12.327, 8.884, 7.775], [5.429, 4.627, 3.572], [7.902, 7.046, 0.806], [0.239, 4.737, 10.378], [5.76, 10.803, 12.913], [1.487, 4.623, 4.466], [0.738, 1.565, 4.517], [12.926, 9.578, 0.965], [4.602, 12.878, 8.969], [9.692, 10.511, 2.945], [3.681, 6.494, 1.84], [12.252, 5.484, 7.599], [7.832, 3.219, 9.859], [1.599, 8.763, 9.684], [7.896, 4.012, 1.003], [9.238, 9.411, 0.144], [10.074, 0.855, 2.162], [0.305, 12.159, 12.599], [7.838, 12.411, 0.95], [8.726, 4.484, 5.678], [6.888, 1.499, 2.591], [9.65, 7.815, 2.985], [12.592, 7.909, 11.872], [12.811, 12.972, 2.525], [4.308, 4.278, 9.922], [9.355, 9.188, 10.198], [8.64, 9.415, 7.06], [5.787, 6.249, 8.472], [10.724, 8.505, 5.526], [5.996, 11.368, 2.989], [12.754, 1.689, 11.062], [2.02, 9.072, 6.702], [10.39, 12.741, 11.582], [9.015, 6.858, 8.505], [1.845, 13.111, 10.148], [7.058, 7.998, 11.306]]}}, "structure_relaxed_by_dft": {"cubic_cell_side_angstrom": 12.532, "positions_angstrom": {"Ba": [[1.897, 5.695, 10.489], [11.01, 6.233, 9.054], [1.893, 12.372, 1.635], [6.643, 2.737, 5.092], [2.134, 1.857, 9.226], [10.571, 11.375, 1.09], [7.525, 7.63, 5.201], [1.056, 11.857, 5.581], [0.699, 6.215, 5.808], [4.793, 7.951, 0.296], [7.328, 11.182, 11.233], [3.985, 8.254, 8.502], [8.237, 11.786, 4.654], [4.445, 3.117, 0.143], [11.813, 2.729, 11.823]], "Bi": [[3.1, 2.314, 4.408], [10.832, 6.638, 0.751], [1.529, 7.707, 2.103], [3.437, 11.446, 10.787], [10.91, 8.838, 3.807], [8.217, 1.663, 1.832], [5.619, 11.934, 1.802], [7.388, 5.34, 2.285], [9.308, 1.227, 9.685], [0.864, 9.552, 8.192], [7.885, 8.765, 1.855], [4.259, 5.956, 3.66], [1.413, 3.985, 1.896], [4.021, 9.785, 4.059], [8.272, 4.219, 11.516], [7.32, 8.996, 8.341], [8.403, 4.574, 7.539], [4.056, 4.852, 6.994], [5.758, 5.359, 9.721], [10.289, 9.199, 7.052], [5.7, 1.874, 8.954], [0.498, 8.909, 11.701], [11.664, 1.555, 3.58], [9.892, 4.38, 4.689], [12.05, 11.855, 10.308], [4.51, 11.848, 6.963], [8.495, 7.843, 11.128], [11.591, 3.052, 7.766]], "O": [[9.098, 2.305, 11.516], [2.562, 6.192, 7.458], [12.377, 2.357, 1.775], [9.94, 3.592, 9.026], [3.14, 11.651, 4.091], [10.195, 4.737, 0.019], [3.111, 9.355, 2.222], [11.238, 10.328, 5.451], [4.308, 6.25, 10.899], [0.01, 5.926, 1.745], [5.996, 7.141, 2.863], [7.243, 0.732, 9.77], [2.936, 2.248, 2.277], [6.174, 3.364, 10.631], [6.06, 0.726, 6.874], [3.767, 0.944, 11.16], [3.03, 0.751, 7.077], [9.255, 3.001, 6.206], [2.043, 7.78, 0.041], [8.576, 3.396, 3.276], [1.781, 3.776, 12.363], [12.326, 7.806, 7.56], [5.522, 4.364, 3.153], [7.549, 6.955, 0.432], [0.297, 4.075, 9.125], [5.296, 10.543, 0.192], [2.679, 4.412, 4.521], [1.122, 1.85, 4.761], [12.364, 8.944, 1.268], [4.719, 11.215, 9.083], [9.332, 10.046, 3.132], [3.196, 6.001, 1.86], [11.233, 4.916, 6.714], [6.636, 3.413, 7.733], [1.784, 8.467, 9.765], [7.011, 3.948, 0.67], [9.009, 9.33, 0.044], [9.789, 0.638, 2.829], [0.222, 12.29, 12.214], [7.634, 12.003, 1.183], [8.066, 5.226, 5.374], [6.772, 1.023, 3.26], [9.247, 7.383, 2.838], [11.95, 7.111, 11.356], [12.451, 12.217, 3.165], [4.034, 4.145, 9.013], [8.8, 9.644, 9.644], [8.256, 9.899, 6.493], [5.487, 6.332, 7.501], [10.126, 7.763, 5.476], [5.941, 10.516, 3.402], [12.027, 1.289, 9.577], [2.435, 9.581, 6.827], [9.96, 12.316, 11.119], [8.629, 7.385, 7.942], [1.711, 11.774, 9.539], [6.543, 8.298, 10.491]]}}, "run_times": ["melt and quench on the learned potential PET-MAD-S 1.6 (with VASP's single points, to correct its pressure), 6 runs (100 to 102 atoms): 5,436 to 10,843 s each on 4 vCPUs (AMD EPYC, Intel Xeon).", "r²SCAN+rVV10 relaxation in VASP, 6 runs (100 to 102 atoms): 1,799 to 8,851 s each on 16 vCPUs (AMD EPYC, Intel Xeon).", "r²SCAN response to a field in VASP, 2 runs (100 to 102 atoms): 1,272 to 1,905 s each on 16 vCPUs (Intel Xeon).", "r²SCAN+rVV10 force constants in VASP, 2 runs (100 to 102 atoms): 708 to 1,559 s each on 16 vCPUs (AMD EPYC).", "r²SCAN+rVV10 elastic constants in VASP, 3 runs (100 to 102 atoms): 1,352 to 2,783 s each on 16 vCPUs (AMD EPYC).", "HSE06 levels in VASP, 2 runs (100 to 102 atoms): 464 to 488 s each on 16 vCPUs (AMD EPYC, Intel Xeon).", "r²SCAN optical spectrum in VASP, 2 runs (100 to 102 atoms): 1,042 to 1,261 s each on 16 vCPUs (Intel Xeon).", "r²SCAN+rVV10 elastic constants in VASP, with no result: 1,834 s on 16 vCPUs (AMD EPYC)."]}